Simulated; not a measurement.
{"formula": "SrAu4Al", "space_group": "Cmcm", "property": "Mössbauer parameters", "of": {"nucleus": "197Au"}, "method": {"name": "r²SCAN", "program": "dft", "known_error": "Those of linear gold(I) were 11 to 38% too small, and those of square-planar gold(III) up to 1.9 mm/s off, most of all where the measured one is near zero."}, "notes": ["Spin–orbit coupling is left out, which can move the gradients at and beside Au. In our tests it moved some heavy elements' by next to nothing, and Bi's in Bi₂Se₃ by over half.", "Where the asymmetry is near 1, the signs and Vzz's axis say little.", "The line was fitted to shifts from −1.47 to +2.45 mm/s, so one outside that range may be further off."], "structure": {"cell": {"a": 4.362, "b": 16.646, "c": 6.794}, "sites": [["Sr", "4c", 0, 0.3906, 0.25], ["Au", "4a", 0, 0, 0], ["Au", "4c", 0, 0.5774, 0.25], ["Au", "8f", 0, 0.1769, 0.0458], ["Al", "4c", 0, 0.7314, 0.25]], "relaxed_in": "r²SCAN", "starting_structure": "a calculated one from the Alexandria database"}, "values": {"sites": {"Au1": {"isomer_shift_mm_per_s": null, "quadrupole_splitting_mm_per_s": 1.73, "Vzz_1e21_V_per_m2": 14.6, "asymmetry": 0.84, "Vzz_axis": "at 63° to its shortest bond (to Au)"}, "Au2": {"isomer_shift_mm_per_s": null, "quadrupole_splitting_mm_per_s": -0.74, "Vzz_1e21_V_per_m2": -6.83, "asymmetry": 0.32, "Vzz_axis": "along a"}, "Au3": {"isomer_shift_mm_per_s": null, "quadrupole_splitting_mm_per_s": -1.35, "Vzz_1e21_V_per_m2": -12.3, "asymmetry": 0.46, "Vzz_axis": "at 25° to its shortest bond (to Al)"}}}, "ground_state": {"method": "r²SCAN", "program": "dft", "energy_above_hull_meV_per_atom": 93, "magnetic_order": "none"}, "notes_on_the_results": {"notes": ["The parameters are for atoms at rest. Velocities are for the γ ray of 77.3 keV. The splitting has the sign of eQVzz, for the ground level's tabulated quadrupole moment Q of +547 mb (Stone, IAEA, INDC(NDS)-0833, 2021). A site's number counts its element's sites in the structure's order.", "At Au1 the isomer shift comes out as +2.98 mm/s.", "At Au2 the isomer shift comes out as +2.43 mm/s.", "At Au3 the isomer shift comes out as +4.38 mm/s.", "By Löwdin's projections in the DFT code, Au1's d orbitals hold 9.74 electrons, and dxy + dx²−y² − (dxz + dyz)/2 − dz² is −0.01, with z along the axis of Vzz; Au2's d orbitals hold 9.72 electrons, and dxy + dx²−y² − (dxz + dyz)/2 − dz² is −0.03, with z along the axis of Vzz; Au3's d orbitals hold 9.66 electrons, and dxy + dx²−y² − (dxz + dyz)/2 − dz² is +0.04, with z along the axis of Vzz. These counts move charge from anions to cations, so they compare only between sites with like neighbours, and to about 0.03 electron. A positive imbalance makes Vzz more positive, but uneven p orbitals, which aren't counted, often outweigh it.", "The isomer shift is against a source in Pt, from the density at the nucleus by a straight line that is fitted to the measured shifts of 12 sites. It misses those by nearly a fifth of their range, so the shift isn't given as a value."]}, "run_times": {"this_property": ["r²SCAN single point with electric field gradients (12 atoms, 750 k-points): 4.2 min on 4 vCPUs (Intel Xeon).", "r²SCAN single point with electric field gradients on a coarser k-mesh as a check (12 atoms, 360 k-points): 54 s on 4 vCPUs (Intel Xeon).", "r²SCAN single point (12 atoms, 360 k-points): 9 s on 16 vCPUs (AMD EPYC).", "Together these used 23 vCPU-minutes."]}}